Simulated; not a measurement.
{"series": "Ions by the loss of NMe2 from Nb(NMe2)ₙ, in the gas", "what_changes": "the number of NMe2 ligands, n", "about": "These values are gathered from the members' own records, and the series may have further members that aren't given here. A pair of members is compared in the methods that have both. The methods disagree on it if two put it in opposite orders, each by more than any stated margin, and it's otherwise too close to tell if one is within that margin. Signs are counted likewise. A percentage is null where the mean size is within the margin. Agreement between methods doesn't show that they're right.", "quantities": [{"quantity": "the threshold at 0 K of dissociative attachment, with the electron on what is lost, in eV", "methods_and_checks": ["A threshold is the least energy that an electron has to bring for the parts at rest, with no barrier or resonance calculated, and a negative one means that the step gives out energy. Single points in PySCF, in a triple-zeta basis with diffuse functions (quadruple zeta for CCSD(T)), on ωB97X-D3(BJ) structures, with a shared spin–orbit shift and, unless the value is vertical, zero-point energy. A member may never have been made. Each ion has the lowest form that any start reached. Other isomers weren't searched for, and may lie lower. Thresholds of attachment aren't checked against measurements."], "members": [{"member": "e⁻ + Nb(NMe2) → Nb + NMe2⁻", "ωB97M-V": 2.88, "PBE0-D3(BJ)": 2.98, "r²SCAN-D4": 2.94, "B2GP-PLYP-D3(BJ)": 3.12, "CCSD(T)": 3.06}, {"member": "e⁻ + Nb(NMe2)2 → Nb(NMe2) + NMe2⁻", "ωB97M-V": 3.07, "PBE0-D3(BJ)": 3.04, "r²SCAN-D4": 2.97, "B2GP-PLYP-D3(BJ)": 3.24, "CCSD(T)": 3.24}, {"member": "e⁻ + Nb(NMe2)3 → Nb(NMe2)2 + NMe2⁻", "ωB97M-V": 2.91, "PBE0-D3(BJ)": 2.85, "r²SCAN-D4": 2.77, "B2GP-PLYP-D3(BJ)": 3.02}, {"member": "e⁻ + Nb(NMe2)4 → Nb(NMe2)3 + NMe2⁻", "ωB97M-V": 3.11, "PBE0-D3(BJ)": 3.05, "r²SCAN-D4": 2.93, "B2GP-PLYP-D3(BJ)": 3.24}, {"member": "e⁻ + Nb(NMe2)5 → Nb(NMe2)4 + NMe2⁻", "ωB97M-V": 1.6, "PBE0-D3(BJ)": 1.58, "r²SCAN-D4": 1.72, "B2GP-PLYP-D3(BJ)": 1.88}], "agreement": {"margin": 0.05, "all methods": {"on_each_member's_sign": {"agree": 5, "disagree": 0}, "on_each_pair's_order": {"agree": 6, "disagree": 0, "too_close_to_tell": 4}}, "PBE0-D3(BJ) against ωB97M-V": {"on_each_member's_sign": {"agree": 5, "disagree": 0}, "on_each_pair's_order": {"agree": 8, "disagree": 0, "too_close_to_tell": 2}, "mean_difference": -0.014, "mean_absolute_difference_as_percent_of_the_mean_size": 2.0, "mean_absolute_difference_in_changes_between_members_as_percent_of_their_mean_size": 11.2}, "r²SCAN-D4 against ωB97M-V": {"on_each_member's_sign": {"agree": 5, "disagree": 0}, "on_each_pair's_order": {"agree": 6, "disagree": 0, "too_close_to_tell": 4}, "mean_difference": -0.048, "mean_absolute_difference_as_percent_of_the_mean_size": 4.4, "mean_absolute_difference_in_changes_between_members_as_percent_of_their_mean_size": 24.9}, "B2GP-PLYP-D3(BJ) against ωB97M-V": {"on_each_member's_sign": {"agree": 5, "disagree": 0}, "on_each_pair's_order": {"agree": 8, "disagree": 0, "too_close_to_tell": 2}, "mean_difference": 0.186, "mean_absolute_difference_as_percent_of_the_mean_size": 6.9, "mean_absolute_difference_in_changes_between_members_as_percent_of_their_mean_size": 14.0}, "CCSD(T) against ωB97M-V": {"on_each_member's_sign": {"agree": 2, "disagree": 0}, "on_each_pair's_order": {"agree": 1, "disagree": 0}, "mean_difference": 0.175, "mean_absolute_difference_as_percent_of_the_mean_size": 5.9, "mean_absolute_difference_in_changes_between_members_as_percent_of_their_mean_size": 5.3}}}, {"quantity": "the threshold at 0 K of dissociative ionisation, in eV", "methods_and_checks": ["A threshold is the least energy that an electron has to bring for the parts at rest, with no barrier or resonance calculated, and a negative one means that the step gives out energy. Single points in PySCF, in a triple-zeta basis with diffuse functions (quadruple zeta for CCSD(T)), on ωB97X-D3(BJ) structures, with a shared spin–orbit shift and, unless the value is vertical, zero-point energy. A member may never have been made. Each ion has the lowest form that any start reached. Other isomers weren't searched for, and may lie lower. The check that follows covers only the members that are marked as within it. On 16 measured thresholds of dissociative ionisation (of halomethanes, three hydrides and three carbonyls), ωB97M-V is off by a mean of 0.25 eV (2.1%), which passes the limit of 3% that was set beforehand, as do its trends."], "members": [{"member": "e⁻ + Nb(NMe2) → Nb⁺ + NMe2 + 2 e⁻", "note": "ωB97M-V is 0.40 eV from CCSD(T) for this value, so the main value is unsure. One determinant may give only part of the spin–orbit lowering of the free Nb⁺, so thresholds that produce it may be too high.", "ωB97M-V": 9.93, "PBE0-D3(BJ)": 10.25, "r²SCAN-D4": 10.41, "B2GP-PLYP-D3(BJ)": 10.25, "CCSD(T)": 10.33}, {"member": "e⁻ + Nb(NMe2)2 → Nb(NMe2)⁺ + NMe2 + 2 e⁻", "ωB97M-V": 9.48, "PBE0-D3(BJ)": 9.5, "r²SCAN-D4": 9.49, "B2GP-PLYP-D3(BJ)": 9.65, "CCSD(T)": 9.77}, {"member": "e⁻ + Nb(NMe2)3 → Nb(NMe2)2⁺ + NMe2 + 2 e⁻", "ωB97M-V": 9.02, "PBE0-D3(BJ)": 8.86, "r²SCAN-D4": 8.71, "B2GP-PLYP-D3(BJ)": 8.97}, {"member": "e⁻ + Nb(NMe2)4 → Nb(NMe2)3⁺ + NMe2 + 2 e⁻", "ωB97M-V": 8.69, "PBE0-D3(BJ)": 8.52, "r²SCAN-D4": 8.29, "B2GP-PLYP-D3(BJ)": 8.58}, {"member": "e⁻ + Nb(NMe2)5 → Nb(NMe2)4⁺ + NMe2 + 2 e⁻", "ωB97M-V": 7.05, "PBE0-D3(BJ)": 6.84, "r²SCAN-D4": 6.82, "B2GP-PLYP-D3(BJ)": 6.99}], "agreement": {"margin": 0.05, "all methods": {"on_each_member's_sign": {"agree": 5, "disagree": 0}, "on_each_pair's_order": {"agree": 10, "disagree": 0}}, "PBE0-D3(BJ) against ωB97M-V": {"on_each_member's_sign": {"agree": 5, "disagree": 0}, "on_each_pair's_order": {"agree": 10, "disagree": 0}, "mean_difference": -0.04, "mean_absolute_difference_as_percent_of_the_mean_size": 2.0, "mean_absolute_difference_in_changes_between_members_as_percent_of_their_mean_size": 19.1}, "r²SCAN-D4 against ωB97M-V": {"on_each_member's_sign": {"agree": 5, "disagree": 0}, "on_each_pair's_order": {"agree": 10, "disagree": 0}, "mean_difference": -0.09, "mean_absolute_difference_as_percent_of_the_mean_size": 3.2, "mean_absolute_difference_in_changes_between_members_as_percent_of_their_mean_size": 31.8}, "B2GP-PLYP-D3(BJ) against ωB97M-V": {"on_each_member's_sign": {"agree": 5, "disagree": 0}, "on_each_pair's_order": {"agree": 10, "disagree": 0}, "mean_difference": 0.054, "mean_absolute_difference_as_percent_of_the_mean_size": 1.6, "mean_absolute_difference_in_changes_between_members_as_percent_of_their_mean_size": 16.6}, "CCSD(T) against ωB97M-V": {"on_each_member's_sign": {"agree": 2, "disagree": 0}, "on_each_pair's_order": {"agree": 1, "disagree": 0}, "mean_difference": 0.345, "mean_absolute_difference_as_percent_of_the_mean_size": 3.6, "mean_absolute_difference_in_changes_between_members_as_percent_of_their_mean_size": 24.4}}}, {"quantity": "the threshold at 0 K of dissociative attachment, with the electron on what remains, in eV", "methods_and_checks": ["A threshold is the least energy that an electron has to bring for the parts at rest, with no barrier or resonance calculated, and a negative one means that the step gives out energy. Single points in PySCF, in a triple-zeta basis with diffuse functions (quadruple zeta for CCSD(T)), on ωB97X-D3(BJ) structures, with a shared spin–orbit shift and, unless the value is vertical, zero-point energy. A member may never have been made. Each ion has the lowest form that any start reached. Other isomers weren't searched for, and may lie lower. Thresholds of attachment aren't checked against measurements."], "members": [{"member": "e⁻ + Nb(NMe2) → Nb⁻ + NMe2", "note": "One determinant may give only part of the spin–orbit lowering of the free Nb⁻, so thresholds that produce it may be too high.", "ωB97M-V": 2.65, "PBE0-D3(BJ)": 2.88, "r²SCAN-D4": 2.87, "B2GP-PLYP-D3(BJ)": 2.9, "CCSD(T)": 2.72}, {"member": "e⁻ + Nb(NMe2)2 → Nb(NMe2)⁻ + NMe2", "note": "In the reference determinant of B2GP-PLYP-D3(BJ), Nb(NMe2)⁻ is a mixture of spins (⟨S²⟩ is 4.11, against 3.75 for a pure quartet), which makes B2GP-PLYP-D3(BJ) less sure.", "ωB97M-V": 2.94, "PBE0-D3(BJ)": 3.07, "r²SCAN-D4": 3.03, "B2GP-PLYP-D3(BJ)": 3.23, "CCSD(T)": 3.05}, {"member": "e⁻ + Nb(NMe2)3 → Nb(NMe2)2⁻ + NMe2", "note": "In the reference determinant of B2GP-PLYP-D3(BJ), Nb(NMe2)2⁻ is a mixture of spins (⟨S²⟩ is 2.59, against 2.00 for a pure triplet), which makes B2GP-PLYP-D3(BJ) less sure.", "ωB97M-V": 3.02, "PBE0-D3(BJ)": 3.1, "r²SCAN-D4": 3.04, "B2GP-PLYP-D3(BJ)": 3.34}, {"member": "e⁻ + Nb(NMe2)4 → Nb(NMe2)3⁻ + NMe2", "note": "The doublet of Nb(NMe2)3⁻ lies too close to its quartet to be sure of its spin.", "ωB97M-V": 3.36, "PBE0-D3(BJ)": 3.18, "r²SCAN-D4": 3.1, "B2GP-PLYP-D3(BJ)": 3.57}, {"member": "e⁻ + Nb(NMe2)5 → Nb(NMe2)4⁻ + NMe2", "note": "The triplet of Nb(NMe2)4⁻ lies too close to its singlet to be sure of its spin.", "ωB97M-V": 2.32, "PBE0-D3(BJ)": 2.3, "r²SCAN-D4": 2.35, "B2GP-PLYP-D3(BJ)": 2.71}], "agreement": {"margin": 0.05, "all methods": {"on_each_member's_sign": {"agree": 5, "disagree": 0}, "on_each_pair's_order": {"agree": 9, "disagree": 0, "too_close_to_tell": 1}}, "PBE0-D3(BJ) against ωB97M-V": {"on_each_member's_sign": {"agree": 5, "disagree": 0}, "on_each_pair's_order": {"agree": 9, "disagree": 0, "too_close_to_tell": 1}, "mean_difference": 0.048, "mean_absolute_difference_as_percent_of_the_mean_size": 4.5, "mean_absolute_difference_in_changes_between_members_as_percent_of_their_mean_size": 39.6}, "r²SCAN-D4 against ωB97M-V": {"on_each_member's_sign": {"agree": 5, "disagree": 0}, "on_each_pair's_order": {"agree": 9, "disagree": 0, "too_close_to_tell": 1}, "mean_difference": 0.02, "mean_absolute_difference_as_percent_of_the_mean_size": 4.3, "mean_absolute_difference_in_changes_between_members_as_percent_of_their_mean_size": 42.0}, "B2GP-PLYP-D3(BJ) against ωB97M-V": {"on_each_member's_sign": {"agree": 5, "disagree": 0}, "on_each_pair's_order": {"agree": 10, "disagree": 0}, "mean_difference": 0.292, "mean_absolute_difference_as_percent_of_the_mean_size": 10.2, "mean_absolute_difference_in_changes_between_members_as_percent_of_their_mean_size": 17.6}, "CCSD(T) against ωB97M-V": {"on_each_member's_sign": {"agree": 2, "disagree": 0}, "on_each_pair's_order": {"agree": 1, "disagree": 0}, "mean_difference": 0.09, "mean_absolute_difference_as_percent_of_the_mean_size": 3.2, "mean_absolute_difference_in_changes_between_members_as_percent_of_their_mean_size": 13.8}}}]}